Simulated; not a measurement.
{"formula": "Y2CuSb4", "space_group": "P-4m2", "property": "electric field gradients and quadrupole couplings", "method": {"name": "r²SCAN+rVV10", "program": "dft", "known_error": "In our tests on 74 crystals, 83 quadrupole couplings of various elements lay typically 10% from the measured ones, and within 25% four times in five, though small ones can be far off."}, "notes": ["The gradients are for atoms at rest. Vzz is the tensor's principal value of largest size. A coupling is the size of eQVzz/h, for the isotope's tabulated quadrupole moment Q (Stone, IAEA, INDC(NDS)-0833, 2021). A site's number counts its element's sites in the structure's order.", "Spin–orbit coupling is left out, which can move the gradients at and beside Sb. In our tests it moved some heavy elements' by next to nothing, and Bi's in Bi₂Se₃ by over half."], "values": {"sites": {"Y": {"Vzz_1e21_V_per_m2": -0.7, "asymmetry": 0.65}, "Cu": {"Vzz_1e21_V_per_m2": 0.82, "asymmetry": 0.0, "Vzz_axis": "along c", "isotope": "63Cu", "quadrupole_coupling_size_MHz": 4.38, "highest_NQR_line_MHz": 2.19}, "Sb1": {"Vzz_1e21_V_per_m2": -35.4, "asymmetry": 0.0, "isotope": "121Sb", "quadrupole_coupling_size_MHz": 465, "highest_NQR_line_MHz": 140}, "Sb2": {"Vzz_1e21_V_per_m2": -34.7, "asymmetry": 0.0, "isotope": "121Sb", "quadrupole_coupling_size_MHz": 456, "highest_NQR_line_MHz": 137}, "Sb3": {"Vzz_1e21_V_per_m2": 14.1, "asymmetry": 0.67, "isotope": "121Sb", "quadrupole_coupling_size_MHz": 186, "highest_NQR_line_MHz": 51.9}}}, "structure": {"cell": {"a": 4.305, "c": 9.433}, "sites": [["Y", "2g", 0, 0.5, 0.2367], ["Cu", "1a", 0, 0, 0], ["Sb", "1c", 0.5, 0.5, 0.5], ["Sb", "1d", 0, 0, 0.5], ["Sb", "2g", 0, 0.5, 0.8591]], "relaxed_in": "r²SCAN+rVV10", "starting_structure": "a calculated one from the Alexandria database"}, "ground_state": {"method": "r²SCAN+rVV10", "program": "dft", "energy_above_hull_meV_per_atom": 7, "magnetic_order": "none"}, "notes_on_the_results": {"notes": ["By Löwdin's projections, Cu's d orbitals hold 9.71 electrons, and dxy + dx²−y² − (dxz + dyz)/2 − dz² is −0.02, with z along the axis of Vzz. These counts move charge from anions to cations, so they compare only between sites with like neighbours, and to about 0.03 electron. A positive imbalance makes Vzz more positive, but uneven p orbitals, which aren't counted, often outweigh it.", "At Y, Sb1, Sb2 and Sb3, a coarser mesh of k-points may change the gradient by up to a quarter, or by 0.04 × 10²¹ V/m² where it is small."]}, "run_times": {"this_property": ["r²SCAN+rVV10 single point with electric field gradients, 2 runs (7 atoms): 13 s (1,152 k-points) and 22 s (2,352 k-points) on 16 vCPUs (AMD EPYC).", "r²SCAN+rVV10 single point (7 atoms, 512 k-points): 32 s on 4 vCPUs (AMD EPYC).", "Together these used 11 vCPU-minutes."]}}